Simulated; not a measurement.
{"step": "AlH2(Me-amd)* → AlH(Me-amd)* + H*", "abbreviations": {"Me-amd": "N,N'-dimethylacetamidinate, C4H9N2"}, "face": "Co(0001)", "about": "Part of a network of reactions for the thermal atomic layer deposition of Co on itself. The slab was cut from the crystal at rev-vdW-DF2's lattice (a = 2.478, c = 4.003 Å), and is 6.0 Å thick, with its lowest 50% of atoms held. It's a magnet in rev-vdW-DF2, with up to 1.7 μB on an atom, and the learned potentials that proposed its structures take no spin. In rev-vdW-DF2's tests of this slab with Cl, CO and an adatom, a finer k-mesh than the energies' moved an energy of adsorption by up to 0.02 eV (1.2%), a wider cell (where the site was the same) by 0.01 eV (0.7%), and more held layers by 0.02 eV (0.9%), where the percentages are of those energies' mean size. r²SCAN+rVV10 makes the clean slab a stronger magnet than rev-vdW-DF2 does (1.80 μB an atom against 1.67), and can stand apart on it: counted from CH₄ and H₂, it puts a C atom 0.67 eV higher, against at most 0.13 on the pure metals without spin.", "method": "Plane-wave PAW DFT in our DFT code. rev-vdW-DF2 made the structures and vibrations, from starts that learned potentials proposed, and r²SCAN+rVV10, optB88-vdW and RPBE are single points on those structures. optB88-vdW is close kin to rev-vdW-DF2, so their agreement shows little, and RPBE has no dispersion, so it binds large fragments too weakly. A star marks what is adsorbed. Each fragment is alone in its cell on a clean face, where a film that grows is crowded and rough. Energies are electronic, with no zero-point energy unless they say so. The slab is Co64, with its lowest 32 atoms held, in a cell of 0.85 nm² by 25 Å, with a dipole correction. Its k-mesh is 2×2 shifted for structures and 3×3 shifted for energies, which are extrapolated from a Gaussian smearing of 0.2 eV. Each energy had a search for lower electronic states. rev-vdW-DF2's also tested for a magnet, and the other methods have spin only where it found one. Wavenumbers are with the slab held still, so by the reduced mass the stretch of a bond to one of its atoms is too low, by up to about half where that atom is much the lighter. Reactants and products are each at their lowest found, and apart, from runs that aren't among those timed here. Free molecules and solids were relaxed in rev-vdW-DF2 too, in cells and meshes of their own, and each method has one cutoff for them and the slab. Atoms count as bonded within 1.22 times the sum of their covalent radii plus 0.1 Å, and hollows of different stacking aren't told apart.", "search": "The learned potential PET-MAD began 18 scans and 40 guesses with the bonds half made, and refined the lowest, which it also tried at 24 other places. Another learned potential climbed from 32 copies of the lowest tops. DFT tried 3 of the lowest paths, and a lower one may exist. Moves between sites and conformers are taken to be faster than the step. One calculator jumped between all these structures, which is the likely cause of any warning on its trajectory's energy.", "known_errors": ["Against 15 barriers of small molecules on Ru, Rh, Ir and NiAl, derived from measurements (three are those of functionals that match molecular beams, one of them RPBE), the mean absolute error was 0.41 eV (46% of the mean size) in rev-vdW-DF2, 0.50 (55%) in r²SCAN+rVV10, 0.35 (39%) in optB88-vdW and 0.16 (18%) in RPBE. On average rev-vdW-DF2 put the 7 from the gas 0.56 eV (77%) too low, the 5 splittings on the surface 0.29 eV (31%) too low and the 3 recombinations 0.28 eV (22%) too high. In rev-vdW-DF2, 29 differences between them of over 0.2 eV (0.87 on average) were 58% off, and 86% had the right sign. So rev-vdW-DF2 missed our pass mark (0.2 eV and 25%, with differences under 50% off and 85% right in sign). RPBE met it. Trends between faces are barely tested. No measured case had a halogen, a precursor or a large ligand, or was on Mo or a silicide.", "In all 26 whole reactions that were checked against tabulated enthalpies (of metal halides, carbonyls and RuO₄), all four methods put the way from the gaseous precursor to the film too far uphill, by a mean 1.6 to 1.9 eV a molecule (47% to 57% of the mean size). Their spread doesn't show this error, and how it's shared among the steps is unknown.", "A random 162 steps were searched again on PET-MAD alone, about three times as hard and from another seed. In rev-vdW-DF2 its top was over 0.1 eV lower (about 14% of a typical barrier) in 24, and that much higher in 11. Only 10 of the lower ones were converged saddles that lead to the products, and those were at most 0.5 eV lower.", "As a test of the program alone, VASP made r²SCAN+rVV10 single points on the same structures for 1099 steps of smaller fragments without spin. Its barriers differed from our DFT code's by a mean 0.004 eV (0.6% of their mean size), and by at most 0.03."], "outcome": "The top is a saddle that was converged on DFT's forces, with a negative curvature along its mode. DFT relaxations from its two sides gave the structures before and after it. Those could stop at 0.05 eV/Å, so either may be a shelf and no true minimum.", "top_above_the_reactants_eV": {"rev-vdW-DF2": 0.14, "r²SCAN+rVV10": -0.02, "optB88-vdW": 0.18, "RPBE": -0.21, "range": "0.39 eV, 284% of their mean size (0.20 eV without RPBE)"}, "top_above_the_free_molecule_eV": {"rev-vdW-DF2": -2.18, "r²SCAN+rVV10": -2.49, "optB88-vdW": -2.1, "RPBE": -0.71, "range": "1.78 eV, 95% of their mean size (0.39 eV without RPBE)", "signs": "agree"}, "reaction_energy_eV": {"rev-vdW-DF2": -0.75, "r²SCAN+rVV10": -0.87, "optB88-vdW": -0.7, "RPBE": -1.5, "range": "0.80 eV, 84% of their mean size (0.17 eV without RPBE)", "signs": "agree"}, "rates": {"about": "By transition-state theory, at kT/h over the highest in free energy of the top and the two sides, with no tunnelling, diffusion or count of equivalent paths. Where two fragments meet, a constant is per site, and is to be multiplied by both coverages. The adsorbate's atoms vibrate harmonically on a rigid slab, with imaginary modes and those under 50 cm⁻¹ raised to that, which understates the entropy of what is loosely bound.", "°C": [200, 300, 400], "forward": {"rev-vdW-DF2_zero_point_change_to_the_top_eV": -0.05, "rev-vdW-DF2_prefactor_over_the_top_at_300_°C_per_s": "2.7e+13", "log10_rate_constant_per_s": {"rev-vdW-DF2": [12.4, 12.7, 12.8], "r²SCAN+rVV10": [13.0, 13.1, 13.1], "optB88-vdW": [12.1, 12.3, 12.5], "RPBE": [13.0, 13.1, 13.1], "range": [0.9, 0.8, 0.6], "range_without_RPBE": [0.9, 0.8, 0.6]}}, "backward": {"rev-vdW-DF2_zero_point_change_to_the_top_eV": -0.03, "rev-vdW-DF2_prefactor_over_the_top_at_300_°C_per_s": "2.5e+11", "log10_rate_constant_per_s": {"rev-vdW-DF2": [2.2, 3.9, 5.0], "r²SCAN+rVV10": [1.5, 3.2, 4.4], "optB88-vdW": [2.4, 3.9, 5.1], "RPBE": [-5.2, -2.3, -0.3], "range": [7.6, 6.2, 5.4], "range_without_RPBE": [0.9, 0.7, 0.7]}}, "from_the_gas": {"about": "Of an ideal gas that is trapped at every collision, and then either leaves or takes this step, on 15 sites a nm².", "collisions_per_site_and_s_at_10_Pa": [7600.0, 6900.0, 6300.0], "log10_chance_per_collision": {"rev-vdW-DF2": [0.0, 0.0, 0.0], "r²SCAN+rVV10": [0.0, 0.0, 0.0], "optB88-vdW": [0.0, 0.0, 0.0], "RPBE": [-1.9, -2.6, -3.1], "range": [1.9, 2.6, 3.1], "range_without_RPBE": [0.0, 0.0, 0.0]}}}, "in_rev-vdW-DF2": {"apart": {"AlH2(Me-amd)*": "Al to 3 Co; N to 1 Co (×2); H to 1 Co", "AlH(Me-amd)*": "Al to 3 Co; H to 1 Co", "H*": "H to 3 Co"}, "along_the_path": {"before": {"eV_against_the_top_on_the_structures_mesh": -0.01, "parting_Al1–H18_Å": 1.88, "bonded": "Al to 4 Co; N to 1 Co; H to 1 Co (×2)"}, "top": {"eV_against_the_top_on_the_structures_mesh": 0.0, "parting_Al1–H18_Å": 2.1, "bonded": "Al to 4 Co; N to 1 Co; H to 1 Co (×2)"}, "after": {"eV_against_the_top_on_the_structures_mesh": -0.07, "parting_Al1–H18_Å": 2.66, "bonded": "Al to 4 Co; N to 1 Co; H to 1 Co; H to 3 Co"}}, "at_the_top": {"bonds_to_the_slab_Å": {"Al1–Co(s)": [2.26, 2.36, 2.38, 2.93], "N6–Co(s)": [2.09], "H17–Co(s)": [1.63], "H18–Co(s)": [1.58]}, "own_bonds_Å": {"C2–N6": 1.47, "N6–C7": 1.33, "C7–C8": 1.51, "Al1–N12": 1.84, "C7–N12": 1.36, "N12–C13": 1.46, "Al1–H17": 1.8}, "bader_charge_e": 0.46, "bader_charges_e": {"Al1": 2.07, "C2": 0.31, "N6": -1.11, "C7": 1.01, "C8": 0.01, "N12": -1.4, "C13": 0.34}, "work_function_eV": {"clean": 5.21, "with_it": 3.25}, "d_band_centre_of_the_bonded_atoms_when_clean_eV": -1.39, "moment_of_the_cell_μB": {"clean": 106.89, "with_it": 105.34}, "largest_move_of_a_slab_atom_Å": 0.39, "wavenumbers_cm-1": "323i 47 64 78 86 123 146 167 197 212 217 233 250 258 299 352 395 436 472 529 562 662 830 919 968 1003 1026 1064 1089 1093 1128 1170 1338 1350 1361 1383 1402 1417 1419 1434 1449 1455 1470 1502 1560 2820 2897 2914 2950 2953 2968 3003 3029 3061", "structure_Å": "Al1 0.00 0.00 1.75; C2 3.53 -2.39 2.81; H3 3.41 -3.26 2.14; H4 4.56 -2.01 2.68; H5 3.40 -2.77 3.83; N6 2.52 -1.38 2.45; C7 2.08 -0.63 3.45; C8 2.84 -0.55 4.76; H9 3.91 -0.72 4.60; H10 2.72 0.43 5.22; H11 2.48 -1.30 5.48; N12 0.94 0.10 3.33; C13 0.55 1.08 4.35; H14 -0.40 1.53 4.05; H15 1.29 1.89 4.44; H16 0.41 0.62 5.34; H17 -1.54 0.93 1.73; H18 -0.65 -1.96 1.32; Co(s) -0.18 -1.35 -0.05; Co(s) -1.41 0.94 0.10; Co(s) 2.29 -1.20 0.38; Co(s) 1.15 0.94 -0.11"}}, "notes": ["No barrier was sought between the gas and its adsorbed state.", "In RPBE the top lies below the reactants or the products, so the barrier is only the rise to the higher of those."], "run_times": ["a search for a fragment's poses with the learned potential PET-MAD (82 atoms): 864 s on 16 vCPUs (Intel Xeon).", "a search for a step's saddles with the learned potential PET-MAD (82 atoms): 974 s on 16 vCPUs (AMD EPYC).", "rev-vdW-DF2 search for a saddle and its ends in our DFT code, with the learned potential PET-MAD choosing the steps, 2 runs (82 atoms): 650 to 848 s each on 16 vCPUs (AMD EPYC).", "rev-vdW-DF2 relaxation of a slab in our DFT code (64 atoms): 82 s on 16 vCPUs (Intel Xeon).", "rev-vdW-DF2 single point on a slab in our DFT code, with a search for lower electronic states, 3 runs (64 to 82 atoms): 125 to 431 s each on 16 vCPUs (AMD EPYC, Intel Xeon).", "r²SCAN+rVV10 single point on a slab in our DFT code, with a search for lower electronic states, 2 runs (64 to 82 atoms): 301 to 862 s each on 16 vCPUs (AMD EPYC, Intel Xeon).", "optB88-vdW single point on a slab in our DFT code, with a search for lower electronic states, 2 runs (64 to 82 atoms): 136 to 262 s each on 16 vCPUs (AMD EPYC).", "RPBE single point on a slab in our DFT code, with a search for lower electronic states, 2 runs (64 to 82 atoms): 103 to 206 s each on 16 vCPUs (AMD EPYC).", "searches for saddles and their ends with a learned potential, and not DFT (82 atoms): 29 s on one shared H100.", "rev-vdW-DF2 force constants of an adsorbate by finite differences in our DFT code, 3 runs (82 atoms): 817 to 999 s each on 16 vCPUs (AMD EPYC)."]}